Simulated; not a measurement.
{"series": "A molecule parts over two of the surface's atoms (the etchant: HX; the proton's relay: none; the surface: bare AlN(10-10); the earlier steps: 1 × HX on one Al; the atoms to which its halves are drawn: Al and N)", "what_changes": "the halogen X", "about": "These values are gathered from the members' own records, and the series may have further members that aren't given here. A pair of members is compared in the methods that have both. The methods disagree on it if two put it in opposite orders, each by more than any stated margin, and it's otherwise too close to tell if one is within that margin. Signs are counted likewise. A percentage is null where the mean size is within the margin. Agreement between methods doesn't show that they're right.", "quantities": [{"quantity": "the adsorption energy, in eV", "methods_and_checks": ["Plane-wave PAW DFT on slabs in VASP 6.6.1, with no zero-point terms. A learned potential proposed the structures, r²SCAN+rVV10 converged them, and any other method is a single point on those. This sort of step hasn't been checked against measurements. Where 17 saddles from the same search were set against experiments, mostly for small molecules on silicon and metals, r²SCAN+rVV10's energy from the gas was off by 0.38 eV on average (70% of their mean size), and too low in 16. These checks, and any counts of repeated searches, are from calculations in our DFT code, another code. The quickest 26 of 28 steps that were searched afresh in both codes had the same sort of outcome, though in one a search found only a part of the path. Their r²SCAN+rVV10 barriers and other energies differed by a mean 0.018 eV (under 2%), and by at most 0.05 eV but for two reaction energies (0.13 and 0.28 eV), whose searches probably found different products. The other 2 weren't compared. RPBE has no dispersion term, so can put a state that dispersion binds, as it does a large adsorbed molecule, far too high. The methods' agreement is therefore also counted without it."], "members": [{"member": "Cl", "note": "Its own record lists a doubt. Its path starts with one bond already parted, for which no saddle was located. On its path the gas has already split at other atoms by the path's start, at -3.23 eV in r²SCAN+rVV10, and the way on to the named cation is uphill. In its path's product the new halogen lies nearer to a second cation, Al87.", "r²SCAN+rVV10": -0.96, "HSE06-D3(BJ)": -0.96, "rev-vdW-DF2": -0.88, "RPBE": -0.39}, {"member": "Br", "note": "Its own record lists a doubt. On its path the gas has already split at other atoms by intermediate 2, at -3.28 eV in r²SCAN+rVV10, and the way on to the named cation is uphill. In its path's product the new halogen lies nearer to a second cation, Al90.", "r²SCAN+rVV10": -0.93, "HSE06-D3(BJ)": -0.99, "rev-vdW-DF2": -0.88, "RPBE": -0.37}], "agreement": {"margin": 0.03, "all methods but RPBE": {"on_each_member's_sign": {"agree": 2, "disagree": 0}, "on_each_pair's_order": {"agree": 0, "disagree": 0, "too_close_to_tell": 1}}, "all methods": {"on_each_member's_sign": {"agree": 2, "disagree": 0}, "on_each_pair's_order": {"agree": 0, "disagree": 0, "too_close_to_tell": 1}}, "HSE06-D3(BJ) against r²SCAN+rVV10": {"on_each_member's_sign": {"agree": 2, "disagree": 0}, "on_each_pair's_order": {"agree": 0, "disagree": 0, "too_close_to_tell": 1}, "mean_difference": -0.03, "mean_absolute_difference_as_percent_of_the_mean_size": 3.2, "mean_absolute_difference_in_changes_between_members_as_percent_of_their_mean_size": null}, "rev-vdW-DF2 against r²SCAN+rVV10": {"on_each_member's_sign": {"agree": 2, "disagree": 0}, "on_each_pair's_order": {"agree": 0, "disagree": 0, "too_close_to_tell": 1}, "mean_difference": 0.065, "mean_absolute_difference_as_percent_of_the_mean_size": 6.9, "mean_absolute_difference_in_changes_between_members_as_percent_of_their_mean_size": null}, "RPBE against r²SCAN+rVV10": {"on_each_member's_sign": {"agree": 2, "disagree": 0}, "on_each_pair's_order": {"agree": 0, "disagree": 0, "too_close_to_tell": 1}, "mean_difference": 0.565, "mean_absolute_difference_as_percent_of_the_mean_size": 59.8, "mean_absolute_difference_in_changes_between_members_as_percent_of_their_mean_size": null}}}]}